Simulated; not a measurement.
{"material": "amorphous SiO₂/largely crystalline HfO₂ with an oxide layer of 50% Be and 50% V", "family": "dipole layers between amorphous silica and largely crystalline hafnia", "design": {"dopant": "V", "codopant": "Be", "share": 50}, "added_cations_1e14_per_cm2": {"Be": 3.63, "V": 3.63}, "method": "Learned potentials made this structure. NEP89 quenched the two films, and PET-MAD relaxed them, and then, with every mass set to 25 u, melted the middle of the stack at 5000 K, held it at 3200 K for 4.5 ps, cooled it to 1400 K in 9 ps and then to 100 K, and relaxed it. r²SCAN at 500 eV (PAW, Γ point, dipole correction) then relaxed it for up to 12 steps, towards 0.12 eV/Å. Atoms tagged 0 stayed where the potentials put them, and those tagged 2 moved as one body. The undoped stacks' and crystalline oxides' values were calculated beforehand in the DFT code, with the same PAW files. A threshold shift is the vacuum step of a blank, which is the same stack with a layer of HfO₂, less this stack's.", "check_against_measurements": "This method missed its check: for six elements, differences between mean shifts were 0.32 V off, where 0.25 was allowed and predicting no change gives 0.44. That supports a large change's direction, and not its size. The other quantities are unchecked. No measured shift was compared for Be. No measured shift was compared for V.", "limits": "There is no silicon channel, gate metal or fixed charge, and the layer was put at the interface by hand. The potentials have no explicit long-range electrostatics. PET-MAD's energies favour large dipoles more than r²SCAN's do, so it probably exaggerates differences between layers. The slab's free faces can set its gap. The melt's height is fixed by an assumed volume for each oxide, which the added thickness mostly repeats.", "note": "This is one small glass. Its step scatters from glass to glass by 0.6 to 1.2 V, depending on the layer, so only the mean of many is a prediction. A state's shares are as the DFT code divides it among the atoms, and another division would give other shares.", "zero_of_the_shifts": "The blank only adds HfO₂ to HfO₂, which should shift nothing, yet its vacuum step lies 0.26 ± 0.05 V from that of the stack with no layer, for an unknown cause. So the zero of these shifts is unsure by about that much, and those from the blank were mostly more negative than the measured ones.", "threshold_shift_of_all_cells_V": {"mean": 0.004, "standard_error": 0.084, "cells": 123, "mean_from_the_stack_with_no_layer": 0.261}, "r2SCAN": {"vacuum_step_hafnia_less_silica_eV": -0.58, "slab_gap_eV": 2.155, "highest_filled_state_shares": {"Si": 0.0, "O": 0.95, "Hf": 0.05, "V": 0.0, "Be": 0.0}, "lowest_empty_state_shares": {"Si": 0.0, "O": 0.26, "Hf": 0.03, "V": 0.71, "Be": 0.01}, "threshold_shift_V": -0.929, "largest_force_left_eV_per_angstrom": 0.085, "dopants": {"Be": {"effective_coordination_number": 3.13, "oxygen_bond_angstrom": 1.588, "share_of_its_oxygens_on_Si": 0.33, "share_of_its_oxygens_on_Hf": 0.67}, "V": {"effective_coordination_number": 3.74, "oxygen_bond_angstrom": 1.722, "share_of_its_oxygens_on_Si": 0.12, "share_of_its_oxygens_on_Hf": 0.62}}, "Si_O_Si_bridges": 43, "oxygens_on_one_Si": 10, "O_O_bonds": 0}, "structure_from_the_learned_potentials": {"cell_angstrom": [10.5, 10.5, 29.0], "elements": "Si O O O O O O Si O Si O O Si O Si Si O O O O O O O Si O Si Si Si O Si O O Si O Si O O O Si Si O O O O O O Si Si O O O O O O Si Si O O O O O Si Si O O O O Si O Si O Si O Hf Hf O Hf Hf Hf O O Hf Hf O O Hf Hf O Hf O O O O O O O Hf O Hf Hf O O O Hf O O O O O O Hf O O Hf O O O Hf O O O Hf O O O Hf O Hf O O O O O O O Hf Hf O Hf Hf O O O O V O O O O O Be O O O V Be V O Be Be O O O O V O", "tags": "0001010101010001011001101010100111000001011010011110001100101100101111101222212122212212112121222111122122112211111112222221122111212121122121111111111111111111111111", "positions_angstrom": [[4.192, 7.309, 6.382], [10.113, 2.678, 7.058], [5.676, 0.878, 5.26], [4.404, 4.577, 12.068], [7.445, 2.252, 6.765], [0.368, 5.404, 17.919], [2.158, 2.069, 6.536], [5.242, 7.989, 12.026], [2.629, 6.923, 6.154], [10.333, 2.224, 11.872], [1.363, 6.406, 8.482], [2.296, 5.662, 10.797], [7.486, 5.762, 8.716], [6.693, 7.176, 8.603], [5.198, 10.013, 6.079], [8.485, 0.264, 9.884], [8.448, 8.192, 6.515], [7.575, 5.428, 10.285], [8.72, 7.73, 11.144], [10.499, 6.681, 6.115], [5.989, 3.708, 5.392], [3.366, 2.517, 10.958], [0.761, 7.953, 10.423], [3.377, 1.341, 7.332], [0.0, 8.792, 12.78], [1.363, 6.176, 6.855], [7.608, 5.854, 16.658], [5.959, 2.256, 6.142], [3.893, 7.1, 12.176], [1.162, 3.162, 7.218], [6.44, 9.789, 7.1], [8.668, 5.502, 12.622], [1.075, 6.401, 10.049], [9.764, 10.191, 10.743], [8.837, 1.728, 7.363], [5.156, 6.067, 6.022], [8.263, 9.516, 8.918], [6.666, 4.734, 7.762], [5.213, 7.354, 9.22], [10.222, 5.153, 12.296], [4.788, 8.552, 5.476], [5.934, 2.506, 11.796], [4.714, 5.968, 9.889], [4.737, 2.256, 7.242], [7.246, 0.456, 10.908], [1.644, 3.34, 8.774], [6.424, 5.077, 6.168], [7.311, 1.705, 11.945], [8.756, 2.424, 11.493], [0.903, 1.892, 16.834], [0.24, 3.645, 12.546], [8.926, 6.031, 8.033], [8.643, 1.626, 8.97], [3.774, 10.405, 6.748], [4.404, 2.969, 12.174], [7.847, 6.419, 11.553], [4.245, 7.67, 7.98], [7.83, 5.786, 5.668], [5.26, 8.456, 10.44], [1.404, 4.589, 6.532], [0.557, 6.052, 13.387], [10.043, 8.655, 11.227], [8.938, 6.659, 6.522], [8.978, 0.225, 6.75], [4.445, 8.555, 16.242], [2.813, 1.052, 8.829], [10.37, 5.525, 10.717], [2.217, 2.205, 9.851], [0.884, 1.816, 10.729], [3.824, 5.79, 11.236], [8.93, 1.03, 15.494], [8.029, 9.513, 7.308], [4.279, 1.593, 19.722], [9.524, 1.535, 23.313], [4.276, 9.368, 22.212], [0.778, 7.929, 23.737], [6.025, 1.533, 23.314], [10.484, 0.268, 16.526], [9.524, 6.784, 23.312], [4.278, 9.51, 20.002], [2.526, 8.252, 21.92], [7.774, 9.371, 22.216], [2.526, 6.781, 23.309], [3.271, 0.894, 17.582], [0.772, 5.489, 23.679], [0.775, 4.118, 22.211], [1.123, 7.324, 17.779], [7.77, 5.491, 23.686], [2.469, 0.14, 19.588], [0.7, 9.916, 20.18], [7.776, 2.683, 23.74], [9.446, 0.012, 18.223], [6.026, 3.004, 21.924], [3.139, 4.831, 14.946], [7.777, 7.933, 23.74], [4.275, 7.93, 23.738], [7.774, 4.121, 22.214], [5.863, 0.193, 15.205], [8.41, 8.627, 18.399], [7.403, 3.134, 18.543], [6.049, 1.611, 17.961], [2.526, 3.001, 21.919], [4.273, 2.68, 23.738], [4.395, 8.176, 18.299], [7.77, 0.242, 23.688], [9.513, 0.282, 21.729], [8.564, 6.561, 15.514], [7.861, 9.498, 20.13], [0.778, 2.68, 23.737], [2.521, 0.277, 21.727], [9.764, 1.084, 19.854], [8.038, 6.639, 18.074], [5.233, 6.514, 19.121], [4.521, 5.113, 17.544], [1.19, 1.778, 19.522], [3.168, 10.343, 14.683], [0.465, 9.723, 14.895], [0.776, 9.368, 22.212], [9.524, 8.256, 21.924], [6.021, 0.281, 21.728], [0.772, 0.239, 23.681], [4.275, 4.119, 22.211], [2.522, 5.527, 21.727], [5.994, 5.97, 16.465], [7.693, 1.602, 19.926], [6.026, 6.781, 23.313], [6.019, 5.53, 21.726], [9.6, 5.558, 19.568], [6.215, 9.128, 18.364], [5.582, 4.1, 18.989], [4.276, 0.238, 23.684], [1.185, 6.91, 15.686], [6.026, 8.254, 21.925], [7.773, 9.486, 16.586], [9.513, 5.531, 21.727], [9.946, 7.827, 14.829], [6.124, 0.261, 19.599], [9.525, 3.006, 21.924], [2.526, 1.532, 23.311], [0.968, 3.397, 18.224], [4.275, 5.488, 23.682], [10.132, 7.486, 19.282], [7.731, 4.678, 20.01], [0.606, 4.349, 20.132], [4.218, 2.167, 18.024], [5.157, 9.059, 13.202], [3.026, 3.594, 18.282], [4.614, 3.275, 16.434], [0.653, 4.224, 15.544], [9.471, 2.892, 18.686], [6.103, 5.419, 19.926], [10.349, 1.15, 13.142], [8.23, 9.09, 14.167], [10.133, 8.478, 16.849], [1.524, 5.361, 14.859], [0.309, 10.146, 13.458], [4.531, 9.556, 14.848], [7.899, 4.288, 16.97], [3.98, 3.408, 14.986], [9.049, 1.413, 14.019], [4.043, 2.614, 13.682], [3.076, 6.527, 17.703], [7.642, 1.302, 13.476], [2.354, 8.921, 18.336], [7.553, 10.27, 15.164], [6.506, 6.975, 12.229]]}, "structure_after_r2SCAN": {"cell_angstrom": [10.5, 10.5, 29.0], "elements": "Si O O O O O O Si O Si O O Si O Si Si O O O O O O O Si O Si Si Si O Si O O Si O Si O O O Si Si O O O O O O Si Si O O O O O O Si Si O O O O O Si Si O O O O Si O Si O Si O Hf Hf O Hf Hf Hf O O Hf Hf O O Hf Hf O Hf O O O O O O O Hf O Hf Hf O O O Hf O O O O O O Hf O O Hf O O O Hf O O O Hf O O O Hf O Hf O O O O O O O Hf Hf O Hf Hf O O O O V O O O O O Be O O O V Be V O Be Be O O O O V O", "tags": "0001010101010001011001101010100111000001011010011110001100101100101111101222212122212212112121222111122122112211111112222221122111212121122121111111111111111111111111", "positions_angstrom": [[4.192, 7.309, 6.382], [10.113, 2.678, 7.058], [5.676, 0.878, 5.26], [4.455, 4.611, 12.044], [7.445, 2.252, 6.765], [0.474, 5.619, 17.875], [2.158, 2.069, 6.536], [5.25, 8.033, 12.007], [2.629, 6.923, 6.154], [10.364, 2.284, 11.849], [1.363, 6.406, 8.482], [2.308, 5.665, 10.8], [7.486, 5.762, 8.716], [6.693, 7.176, 8.603], [5.198, 10.013, 6.079], [8.511, 0.262, 9.885], [8.448, 8.192, 6.515], [7.594, 5.461, 10.288], [8.774, 7.758, 11.19], [10.499, 6.681, 6.115], [5.989, 3.708, 5.392], [3.409, 2.554, 10.936], [0.797, 7.96, 10.413], [3.377, 1.341, 7.332], [0.112, 8.872, 12.756], [1.363, 6.176, 6.855], [7.69, 6.062, 16.607], [5.959, 2.256, 6.142], [3.91, 7.13, 12.159], [1.162, 3.162, 7.218], [6.44, 9.789, 7.1], [8.668, 5.513, 12.622], [1.089, 6.405, 10.053], [9.815, 10.201, 10.7], [8.837, 1.728, 7.363], [5.156, 6.067, 6.022], [8.263, 9.516, 8.918], [6.666, 4.734, 7.762], [5.213, 7.354, 9.22], [10.227, 5.194, 12.306], [4.788, 8.552, 5.476], [5.975, 2.538, 11.751], [4.713, 5.974, 9.877], [4.737, 2.256, 7.242], [7.308, 0.471, 10.943], [1.644, 3.34, 8.774], [6.424, 5.077, 6.168], [7.366, 1.77, 11.924], [8.798, 2.49, 11.435], [1.021, 2.039, 16.781], [0.259, 3.691, 12.559], [8.926, 6.031, 8.033], [8.643, 1.626, 8.97], [3.774, 10.405, 6.748], [4.454, 3.007, 12.157], [7.867, 6.454, 11.56], [4.245, 7.67, 7.98], [7.83, 5.786, 5.668], [5.256, 8.477, 10.414], [1.404, 4.589, 6.532], [0.574, 6.108, 13.369], [10.1, 8.684, 11.23], [8.938, 6.659, 6.522], [8.978, 0.225, 6.75], [4.525, 8.733, 16.179], [2.813, 1.052, 8.829], [10.379, 5.542, 10.719], [2.25, 2.223, 9.85], [0.927, 1.846, 10.732], [3.838, 5.812, 11.234], [9.024, 1.141, 15.472], [8.029, 9.513, 7.308], [4.368, 1.83, 19.656], [9.628, 1.775, 23.248], [4.38, 9.608, 22.147], [0.881, 8.169, 23.671], [6.129, 1.773, 23.248], [10.624, 0.415, 16.488], [9.628, 7.024, 23.246], [4.374, 9.744, 19.936], [2.63, 8.492, 21.854], [7.878, 9.611, 22.15], [2.629, 7.021, 23.244], [3.414, 1.091, 17.498], [0.876, 5.728, 23.613], [0.879, 4.358, 22.145], [1.239, 7.52, 17.742], [7.874, 5.731, 23.62], [2.56, 0.37, 19.526], [0.795, 10.143, 20.1], [7.88, 2.923, 23.674], [9.512, 0.21, 18.145], [6.129, 3.244, 21.858], [3.206, 4.96, 14.828], [7.88, 8.172, 23.674], [4.378, 8.169, 23.672], [7.878, 4.361, 22.148], [5.951, 0.34, 15.107], [8.524, 8.828, 18.357], [7.502, 3.352, 18.486], [6.147, 1.823, 17.898], [2.629, 3.241, 21.853], [4.377, 2.92, 23.672], [4.498, 8.394, 18.258], [7.874, 0.482, 23.622], [9.617, 0.522, 21.663], [8.643, 6.741, 15.446], [7.964, 9.725, 20.067], [0.881, 2.92, 23.672], [2.624, 0.517, 21.662], [9.851, 1.297, 19.778], [8.141, 6.85, 18.01], [5.326, 6.737, 19.082], [4.621, 5.32, 17.512], [1.282, 1.997, 19.446], [3.245, 10.524, 14.636], [0.587, 9.866, 14.854], [0.88, 9.608, 22.146], [9.628, 8.496, 21.859], [6.124, 0.521, 21.662], [0.876, 0.479, 23.615], [4.379, 4.359, 22.145], [2.626, 5.767, 21.661], [6.076, 6.187, 16.42], [7.789, 1.823, 19.868], [6.129, 7.021, 23.247], [6.123, 5.77, 21.66], [9.707, 5.771, 19.516], [6.303, 9.355, 18.314], [5.68, 4.32, 18.955], [4.379, 0.478, 23.618], [1.302, 7.058, 15.634], [6.13, 8.494, 21.859], [7.851, 9.582, 16.512], [9.617, 5.771, 21.661], [10.049, 7.981, 14.804], [6.219, 0.488, 19.536], [9.629, 3.245, 21.859], [2.629, 1.772, 23.245], [1.053, 3.601, 18.135], [4.379, 5.727, 23.617], [10.244, 7.695, 19.241], [7.835, 4.891, 19.946], [0.706, 4.549, 20.059], [4.327, 2.376, 17.955], [5.16, 9.138, 13.146], [3.115, 3.794, 18.168], [4.748, 3.499, 16.368], [0.768, 4.396, 15.629], [9.563, 3.098, 18.598], [6.197, 5.635, 19.878], [10.381, 1.21, 13.103], [8.357, 9.246, 14.095], [10.237, 8.639, 16.803], [1.598, 5.497, 14.828], [0.408, 10.242, 13.42], [4.601, 9.721, 14.79], [7.982, 4.496, 16.913], [4.081, 3.56, 14.943], [9.122, 1.52, 14.003], [4.111, 2.685, 13.675], [3.18, 6.736, 17.656], [7.718, 1.434, 13.46], [2.448, 9.149, 18.265], [7.644, 10.392, 15.108], [6.519, 7.026, 12.206]]}, "run_times": ["melt and quench of 2 cells with the learned potential PET-MAD, 64 runs (166 atoms): 1,975 to 5,824 s each on 4 vCPUs (AMD EPYC, Intel Xeon).", "r²SCAN relaxation, 127 runs (166 atoms): 112 to 1,187 s each on 16 vCPUs (AMD EPYC, Intel Xeon).", "HSE06 single point, 4 runs (166 atoms): 580 to 856 s each on 16 vCPUs (AMD EPYC, Intel Xeon)."]}